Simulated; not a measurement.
{"material": "amorphous Al₄₅Si₃₉Hf₁₆ oxynitride with 43% N", "family": "amorphous high-κ oxides", "design": {"base": "Al", "second": "Hf", "second_percent": 16, "third": "Si", "third_percent": 39, "fourth": null, "fourth_percent": 0, "nitrogen": 43}, "nominal_atomic_percent": {"Al": 18.29, "Hf": 6.5, "N": 25.53, "O": 33.84, "Si": 15.85}, "method": "One cell of this glass, which learned potentials quenched from the melt and DFT then relaxed. One cell's values scatter about the glass's. Springs kept the hot anions from pairing. So fast a quench leaves more disorder than a real glass has, and the composition may really crystallise or unmix. VASP then calculated the cells in r²SCAN+rVV10 at one k-point, without spin. A cell counts as relaxed if no force is over 0.15 eV/Å. A learned potential proposes how the ions follow a strain or a field, and directions in which it slides are pinned. That can leave one cell's modulus a fifth too high. The moduli are Voigt's averages, an upper bound. Neighbours are counted within 1.32 times the cation's usual distance to its three nearest anions, and their means are over the cations. The mean bond length averages each kind of bond's median. The formation energy is from the elements' crystals and molecules, whose runs had their own cutoff and k-meshes, with no correction. The electrons' responses are plain r²SCAN's. The spectrum is of independent electrons on a finer mesh, with the empty bands raised by HSE06's shift. Tauc's line is fitted where α is 30,000 to 200,000 per cm, and no gap is given where it ends well below the cells' lowest transitions. The index is at 633 nm, from ε∞ in a finite field, with that spectrum's dispersion.", "check_against_measurements": {"summary": "Against measurements on dense films and bulk glasses of oxides and oxynitrides, this method's mean error, and its root-mean-square error in a change, were: density 1% low and 5% (45 cases); Young's modulus 18% low and 21% (29 cases); index 1% high and 3% (34 cases); dielectric constant κ 3% low and 37% (76 cases); Tauc gap 13% low and 23% (31 cases, and 1 with no value). Over amorphous materials of all sorts, they were 1% high and 2% for 50 bond lengths, and 1% high and 13% for 53 coordination numbers. No formation energy or thermal conductivity was compared.", "properties": {"density": {"bar": "met", "least_change_taken_as_resolved": "12%"}, "Young's modulus": {"bar": "missed, with an error in a change of 21% (23% among films), against a bar of 11% and 64% for predicting no change", "least_change_taken_as_resolved": "26%"}, "refractive index": {"bar": "missed, with an error in a change of 4.1% among films, against a bar of 3.5% and 19% for predicting no change", "least_change_taken_as_resolved": "7%"}, "dielectric constant κ": {"bar": "missed, with an error in a change of 37% (45% among films), against a bar of 15% and 90% for predicting no change", "least_change_taken_as_resolved": "57%"}, "Tauc gap": {"bar": "missed, with an error in a change of 23%, against a bar of 9% and 39% for predicting no change", "least_change_taken_as_resolved": "26%"}, "mean bond length": {"bar": "missed, with an error in a change of 2.7% among films, against a bar of 2% and 22% for predicting no change", "least_change_taken_as_resolved": "4%"}, "mean coordination number": {"bar": "missed, with an error in a change of 13% (15% among films), against a bar of 10% and 69% for predicting no change", "least_change_taken_as_resolved": "17%"}}}, "atoms_in_the_cell": {"Al": 18, "Hf": 6, "N": 24, "O": 33, "Si": 15}, "density_g_per_cm3": 4.441, "youngs_modulus_gpa": 192.267, "mean_coordination": 4.59, "mean_bond_length_angstrom": 1.862, "formation_energy_ev_per_atom": -2.359, "static_dielectric_constant": 10.495, "refractive_index": 1.936, "tauc_gap_ev": 4.439, "bulk_modulus_gpa": 144.2, "shear_modulus_gpa": 75.235, "electronic_dielectric_constant": 3.647, "hse06_gap_between_levels_at_gamma_ev": 4.047, "failures": [], "structure_from_the_learned_potential": {"cubic_cell_side_angstrom": 10.216, "positions_angstrom": {"Al": [[8.188, 1.253, 2.013], [9.531, 5.147, 4.533], [2.655, 9.463, 10.118], [5.703, 1.973, 2.802], [5.581, 9.823, 9.8], [0.431, 1.553, 9.737], [0.238, 5.159, 7.522], [0.545, 8.193, 5.102], [2.363, 8.287, 6.988], [7.194, 8.469, 7.268], [3.618, 1.852, 1.2], [5.84, 8.927, 2.388], [6.551, 2.654, 8.144], [7.101, 10.083, 4.496], [1.6, 0.767, 6.511], [7.108, 4.088, 3.679], [6.234, 6.69, 10.203], [4.462, 7.756, 8.186]], "Hf": [[4.661, 3.189, 5.742], [4.03, 4.863, 2.269], [0.408, 3.655, 1.765], [2.121, 5.356, 4.818], [5.014, 7.072, 4.698], [0.226, 8.787, 1.586]], "N": [[2.591, 5.452, 0.523], [8.163, 8.579, 8.846], [3.841, 1.228, 2.924], [3.897, 0.639, 9.974], [2.722, 7.993, 8.872], [4.129, 8.826, 3.553], [3.26, 3.727, 4.235], [4.912, 3.069, 1.448], [2.457, 8.183, 1.244], [0.312, 7.39, 0.003], [4.792, 1.829, 7.543], [1.191, 8.67, 3.468], [7.057, 3.596, 9.634], [5.306, 6.253, 8.679], [10.108, 1.501, 6.078], [5.377, 0.205, 5.317], [2.761, 1.214, 5.101], [9.387, 0.787, 8.638], [5.604, 9.255, 7.978], [7.317, 3.021, 2.183], [6.562, 0.372, 2.673], [3.22, 6.471, 3.451], [6.761, 8.139, 3.928], [5.699, 8.33, 0.662]], "O": [[3.543, 3.244, 9.34], [4.04, 7.731, 6.416], [7.511, 1.819, 6.992], [6.033, 2.794, 4.432], [1.228, 0.173, 0.359], [8.049, 9.705, 6.197], [5.911, 5.353, 1.147], [6.559, 6.837, 6.411], [1.91, 1.567, 8.181], [6.91, 0.746, 9.74], [8.731, 0.924, 3.803], [5.568, 5.264, 3.701], [0.965, 9.29, 6.437], [1.683, 7.036, 5.868], [8.783, 9.972, 0.95], [8.05, 5.608, 3.631], [8.771, 3.472, 4.489], [4.374, 5.261, 6.116], [9.308, 4.163, 8.353], [8.896, 7.749, 2.317], [0.393, 4.75, 5.85], [3.236, 9.983, 7.126], [9.321, 7.166, 4.865], [9.273, 4.678, 0.804], [1.11, 3.233, 10.024], [6.219, 4.085, 7.031], [1.861, 4.976, 8.143], [0.672, 5.089, 3.363], [2.384, 2.956, 1.971], [9.691, 1.991, 1.195], [7.981, 6.189, 9.608], [0.781, 2.364, 3.642], [9.762, 6.746, 7.713]], "Si": [[2.696, 8.053, 2.934], [5.668, 5.62, 7.201], [2.288, 4.289, 9.522], [9.659, 2.056, 4.584], [6.379, 3.724, 0.942], [2.534, 2.254, 3.678], [8.458, 4.548, 9.638], [3.479, 1.749, 8.659], [2.022, 7.023, 0.023], [8.317, 10.106, 9.593], [9.229, 7.294, 9.125], [4.834, 0.156, 6.919], [8.835, 0.918, 7.026], [8.185, 7.257, 3.639], [3.981, 0.189, 4.281]]}}, "structure_relaxed_by_dft": {"cubic_cell_side_angstrom": 10.205, "positions_angstrom": {"Al": [[8.182, 1.252, 2.012], [9.537, 5.149, 4.515], [2.649, 9.458, 10.112], [5.701, 1.97, 2.786], [5.581, 9.802, 9.794], [0.419, 1.562, 9.754], [0.243, 5.151, 7.507], [0.531, 8.196, 5.108], [2.352, 8.288, 6.987], [7.191, 8.449, 7.252], [3.608, 1.863, 1.191], [5.829, 8.911, 2.39], [6.543, 2.647, 8.119], [7.103, 10.082, 4.485], [1.616, 0.778, 6.509], [7.103, 4.085, 3.674], [6.214, 6.672, 10.185], [4.446, 7.747, 8.183]], "Hf": [[4.644, 3.15, 5.716], [4.002, 4.848, 2.271], [0.411, 3.675, 1.769], [2.155, 5.351, 4.862], [5.008, 7.052, 4.695], [0.226, 8.792, 1.589]], "N": [[2.565, 5.443, 0.527], [8.154, 8.571, 8.832], [3.816, 1.218, 2.913], [3.909, 0.631, 9.97], [2.707, 7.989, 8.866], [4.129, 8.812, 3.554], [3.267, 3.727, 4.211], [4.91, 3.064, 1.448], [2.453, 8.176, 1.245], [0.301, 7.385, 0.013], [4.8, 1.813, 7.551], [1.19, 8.668, 3.473], [7.038, 3.59, 9.611], [5.269, 6.232, 8.671], [10.12, 1.515, 6.075], [5.384, 0.218, 5.31], [2.794, 1.261, 5.116], [9.389, 0.789, 8.634], [5.601, 9.233, 7.971], [7.318, 3.012, 2.179], [6.554, 0.369, 2.662], [3.21, 6.461, 3.448], [6.75, 8.129, 3.93], [5.687, 8.312, 0.663]], "O": [[3.534, 3.221, 9.363], [4.032, 7.714, 6.412], [7.523, 1.827, 6.975], [6.024, 2.784, 4.412], [1.236, 0.19, 0.373], [8.05, 9.694, 6.187], [5.899, 5.347, 1.149], [6.538, 6.809, 6.405], [1.918, 1.565, 8.173], [6.902, 0.743, 9.718], [8.715, 0.922, 3.813], [5.569, 5.254, 3.712], [0.958, 9.298, 6.439], [1.674, 7.041, 5.872], [8.779, 9.967, 0.949], [8.051, 5.6, 3.612], [8.774, 3.472, 4.474], [4.314, 5.247, 6.101], [9.296, 4.158, 8.327], [8.882, 7.764, 2.318], [0.408, 4.742, 5.836], [3.236, 9.966, 7.103], [9.31, 7.15, 4.861], [9.257, 4.675, 0.792], [1.098, 3.234, 10.014], [6.173, 4.067, 6.998], [1.871, 4.947, 8.116], [0.697, 5.081, 3.36], [2.393, 2.984, 1.966], [9.685, 1.998, 1.211], [7.956, 6.18, 9.584], [0.787, 2.345, 3.625], [9.764, 6.736, 7.707]], "Si": [[2.69, 8.046, 2.937], [5.62, 5.602, 7.188], [2.285, 4.279, 9.515], [9.655, 2.055, 4.582], [6.376, 3.721, 0.941], [2.532, 2.258, 3.667], [8.439, 4.54, 9.614], [3.486, 1.732, 8.659], [2.006, 7.019, 0.026], [8.315, 10.095, 9.578], [9.212, 7.285, 9.116], [4.839, 0.148, 6.911], [8.848, 0.923, 7.02], [8.169, 7.251, 3.634], [3.985, 0.191, 4.278]]}}, "run_times": ["melt and quench on the learned potential PET-MAD-S 1.6 (with VASP's single points, to correct its pressure), 6 runs (96 to 101 atoms): 4,560 to 11,738 s each on 4 vCPUs (AMD EPYC).", "r²SCAN+rVV10 relaxation in VASP, 6 runs (96 to 101 atoms): 192 to 751 s each on 16 vCPUs (AMD EPYC, Intel Xeon).", "r²SCAN response to a field in VASP, 4 runs (96 to 101 atoms): 756 to 2,636 s each on 16 vCPUs (AMD EPYC).", "r²SCAN+rVV10 force constants in VASP, 4 runs (96 to 101 atoms): 383 to 1,116 s each on 16 vCPUs (AMD EPYC, Intel Xeon).", "r²SCAN+rVV10 elastic constants in VASP, 6 runs (96 to 101 atoms): 791 to 1,776 s each on 16 vCPUs (AMD EPYC, Intel Xeon).", "HSE06 levels in VASP, 4 runs (96 to 101 atoms): 125 to 270 s each on 16 vCPUs (AMD EPYC, Intel Xeon).", "r²SCAN optical spectrum in VASP, 4 runs (96 to 101 atoms): 331 to 463 s each on 16 vCPUs (AMD EPYC, Intel Xeon)."]}